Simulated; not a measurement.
{"formula": "Rb5KBi2", "space_group": "P-6m2", "property": "Bader charges", "method": {"name": "r²SCAN+rVV10, with Bader's analysis of the density", "program": "our DFT code", "known_error": "In our tests on over 100 crystals, our DFT code's and VASP's mean charges of an element differed by 0.01 e in the median, and by about 0.3 e at most, in perchlorates, where our DFT code's match a calculation with all the electrons."}, "notes": ["Sites are numbered by element in the order of the structure's list, and are given only where an element's atoms differ by 0.05 e or more.", "A Bader charge is not an oxidation state: in a salt it's usually smaller, and in an alloy it also counts how the atoms share the space.", "Our own script averages the atoms' charges, and gives any maximum of the density on a bond between two like atoms of a non-metal or metalloid to those atoms.", "The values leave out spin–orbit coupling.", "The remaining notes are on the crystal's structure and ground state.", "Without spin–orbit coupling, the gap in r²SCAN+rVV10 of a compound of Pb, Bi or Po can be far wider than the real one, as it is in PbTe and Bi₂Te₃.", "With spin–orbit coupling a gap in r²SCAN+rVV10 is usually too narrow, so it needn't be nearer the real one than the gap without."], "values": {"mean_charges_e": {"Rb": 0.66, "K": 0.69, "Bi": -2.0}, "charges_of_unlike_sites_e": {"Bi1": -1.98, "Bi2": -2.03}, "mean_basin_volumes_Å3": {"Rb": 36.6, "K": 29.3, "Bi": 85.8}}, "structure": {"cell": {"a": 6.319, "c": 11.354}, "sites": [["Rb", "1a", 0, 0, 0], ["Rb", "2h", "1/3", "2/3", 0.3335], ["Rb", "2i", "2/3", "1/3", 0.1664], ["K", "1b", 0, 0, 0.5], ["Bi", "1c", "1/3", "2/3", 0], ["Bi", "1f", "2/3", "1/3", 0.5]], "relaxed_in": "r²SCAN+rVV10", "starting_structure": "a calculated one from the Open Quantum Materials Database"}, "ground_state": {"method": "r²SCAN+rVV10", "program": "our DFT code", "energy_above_hull_meV_per_atom": 4, "magnetic_order": "none"}, "notes_on_the_results": {"notes": ["The basins leave out 2% of the cell, where the density is under 0.001 electrons per bohr³.", "The remaining notes are on the crystal's structure and ground state.", "Spin–orbit coupling takes the ground state's density of states at the Fermi level from 0.00 to 0.84 per eV per atom."]}, "run_times": {"this_property": ["Our DFT code, r²SCAN+rVV10 single point with Bader charges (8 atoms, 144 k-points): 35 s on 4 vCPUs (Intel Xeon)."]}}